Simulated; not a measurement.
{"formula": "LaAu2Ge3", "space_group": "I4/mmm", "property": "optical response and colour of a metal", "method": {"name": "r²SCAN", "program": "dft", "known_error": "In our tests on 21 metals, its reflectance near 633 nm missed the measured one by 4 percentage points in the median, but by 19 to 28 in copper, TiN and AuAl₂, and in an earlier test by 38 in VN."}, "notes": ["The spectrum is that of independent particles, without local fields or spin–orbit coupling. The free electrons' damping isn't calculated, but taken as 0.1 eV. The transitions between bands are smeared by 0.1 eV, and their lifetimes, which would smooth peaks and dips, are left out.", "A reflectance is a flat surface's at normal incidence, and the colour is that of its mirror reflection in daylight. They and ε are means over polarisations. The film is free-standing and has that mean ε, and the sunlight is AM1.5G. The sphere is far smaller than the wavelength, and a value for a range is a mean over photon energy. The dip is the lowest clear local minimum from 390 to 750 nm, and its place is only rough.", "r²SCAN puts the filled d bands of Au too high, so any transitions from them begin too low, in a true metal by some tenths of an eV. r²SCAN misplaces the f levels of La, so the transitions from or to them are unreliable.", "The lowest plasmon is taken as the first energy at which ε₁ rises through zero with an ε₂ under 2, or under 5 if that zero is sharp. The strongest peak of energy loss can lie far higher. Over 8 eV ε₁ often grazes zero, so the plasmon can be many eV wide, and another zero could have counted. Its energy hasn't been tested against measurement."], "values": {"unscreened_plasma_energy_of_free_electrons_eV": 3.95, "least_unscreened_plasma_energy_over_polarisations_eV": 2.19, "polarisation_of_plasmon_and_onset": "across c", "lowest_plasmon_eV": 13.4, "interband_onset_eV": null, "reflectance_percent": {"450 nm": 57, "550 nm": 58, "633 nm": 52, "650 nm": 51}, "permittivity_at_633_nm": {"ε1": 4.9, "ε2": 21}, "dip_in_reflectance": {"wavelength_nm": 650, "reflectance_percent": 51}, "interband_ε2": {"0.5 eV": 68, "0.75 eV": 42, "1 eV": 34, "1.25 eV": 24, "1.5 eV": 22, "2 eV": 22, "3 eV": 14, "5 eV": 7.4}, "colour_CIELAB": {"L*": 80, "a*": -3, "b*": -1, "C*": 4}, "sunlight_absorbed_by_an_opaque_piece_percent": 41, "daylight_through_a_10_nm_film_percent": 19, "width_of_hyperbolic_range_eV": 0.0, "absorption_of_a_small_sphere_in_water_um2_per_um3": {"400 to 700 nm": 13, "700 to 1350 nm": 5.6}, "mean_interband_ε2_from_800_to_2500_nm": 35}, "structure": {"cell": {"a": 4.418, "c": 26.006}, "sites": [["La", "4e", 0, 0, 0.1494], ["Au", "4d", 0, 0.5, 0.25], ["Au", "4e", 0, 0, 0.4012], ["Ge", "4e", 0, 0, 0.3047], ["Ge", "8g", 0, 0.5, 0.0475]], "relaxed_in": "r²SCAN", "starting_structure": "a calculated one from the Alexandria database"}, "ground_state": {"method": "r²SCAN", "program": "dft", "energy_above_hull_meV_per_atom": 81, "magnetic_order": "none"}, "notes_on_the_results": {"notes": ["The free electrons' plasma energy is 3.95 eV (4.6 across c and 2.2 along c). The plasmon is given for light polarised across c, where the crystal conducts best. That polarisation's ε₁ first rises through zero at 1.78 eV, but with an ε₂ of 20 that is too damped to count as a plasmon. The lowest zero that is sharp, or has little loss, is the plasmon at 13.40 eV.", "Up to 8 eV, the mean ε₂ of the transitions between bands has a local peak of 6.0 at 6.6 eV. For light polarised across c, the ε₂ of the transitions between bands is already over 1 at 0.3 eV, the lowest energy that is looked at, so no onset is given. A clear window, in which it stays under 1 just above the plasmon, is looked for only where the plasmon lies under 5 eV.", "At 633 nm, depending on the polarisation, it reflects 52% across c and 50% along c, a contrast of 2 points.", "The absorption of a small sphere of it in water has no strong, clear peak between 0.5 and 5 eV, but rises to 69 μm² per μm³ by 5 eV. The sphere's plasmon needs ε₁ near −3.5 and a small ε₂.", "From 2.88 eV to 3.89 eV, ε₁ is negative for one polarisation and positive for another, and that is the widest of several such stretches. But to count as hyperbolic it has to be larger in size than ε₂ in both, and no such range is 0.05 eV wide. Within that stretch it comes nearest at 3.44 eV, where ε is −4.6 + 9.4i across c and 1.7 + 15i along c."]}, "run_times": {"this_property": ["r²SCAN single point with independent-particle optics (12 atoms, 256 k-points, 128-point k-mesh for the optics, 189 bands, k·p interpolation between the k-points): 97 s on 4 vCPUs (AMD EPYC)."]}}